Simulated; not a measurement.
{"series": "Core levels of the products of the adsorption of compounds of Hf on Si(100)-(2×1), with one F on each dimer atom", "what_changes": "the ligands", "about": "These values are gathered from the members' own records, and the series may have further members that aren't given here. A pair of members is compared in the methods that have both. The methods disagree on it if two put it in opposite orders, each by more than any stated margin, and it's otherwise too close to tell if one is within that margin. Signs are counted likewise. A percentage is null where the mean size is within the margin. Agreement between methods doesn't show that they're right.", "quantities": [{"quantity": "Hf 4f7/2 binding energy from the clean face's vacuum level, in eV", "methods_and_checks": ["Plane-wave PAW DFT in VASP 6.6.1, as the difference of total energies with and without a core hole, corrected on a surface for the hole's periodic images. Each functional takes the same structure, which r²SCAN+rVV10 in our DFT code relaxed, mostly from a learned potential's proposal. Each element's binding energies are tied to one measured line, so the functionals' agreement on their size shows little, and it's their changes between members that test them. The runs have a frozen core, and on our test molecules r²SCAN's 2p shifts of Al, Si, P and S were on average 6 to 7% larger than all-electron PySCF's, by up to 0.6 eV, and some metals' were off by as large a share or more. A small shift whose initial- and final-state parts nearly cancel can be off by a larger one. A member with unlike atoms of an element gives the sort that its note names. Unless the quantity names an element, that atom can be of another element from one member to the next, as the one that binds comes first. Outside metals each face has its own zero, its vacuum level, so a change of binding energy between faces includes that of their potentials, and spectra wouldn't show it as it stands. Members can differ in their site and coverage, and their own records have the known errors."], "members": [{"member": "HfCl4", "note": "4f7/2 of Hf in Cl3Hf, bonded to 3 Cl, and to 3 F of the surface; its sort is unchecked against measurements", "r²SCAN": 23.41, "HSE06": 23.45, "PBEsol": 22.97}, {"member": "HfCp(NMe2)3", "note": "4f7/2 of Hf in C9H17HfN2, bonded to 2 N and 5 C, and to F of the surface; its sort is unchecked against measurements", "r²SCAN": 21.5, "HSE06": 21.45, "PBEsol": 21.18}], "agreement": {"margin": 0.1, "all methods": {"on_each_member's_sign": {"agree": 2, "disagree": 0}, "on_each_pair's_order": {"agree": 1, "disagree": 0}}, "HSE06 against r²SCAN": {"on_each_member's_sign": {"agree": 2, "disagree": 0}, "on_each_pair's_order": {"agree": 1, "disagree": 0}, "mean_difference": -0.005, "mean_absolute_difference_as_percent_of_the_mean_size": 0.2, "mean_absolute_difference_in_changes_between_members_as_percent_of_their_mean_size": 4.7}, "PBEsol against r²SCAN": {"on_each_member's_sign": {"agree": 2, "disagree": 0}, "on_each_pair's_order": {"agree": 1, "disagree": 0}, "mean_difference": -0.38, "mean_absolute_difference_as_percent_of_the_mean_size": 1.7, "mean_absolute_difference_in_changes_between_members_as_percent_of_their_mean_size": 6.3}}}, {"quantity": "shift of the named atom's line from the free molecule's, in eV", "methods_and_checks": ["Plane-wave PAW DFT in VASP 6.6.1, as the difference of total energies with and without a core hole, corrected on a surface for the hole's periodic images. Each functional takes the same structure, which r²SCAN+rVV10 in our DFT code relaxed, mostly from a learned potential's proposal. Each element's binding energies are tied to one measured line, so the functionals' agreement on their size shows little, and it's their changes between members that test them. The runs have a frozen core, and on our test molecules r²SCAN's 2p shifts of Al, Si, P and S were on average 6 to 7% larger than all-electron PySCF's, by up to 0.6 eV, and some metals' were off by as large a share or more. A small shift whose initial- and final-state parts nearly cancel can be off by a larger one. A member with unlike atoms of an element gives the sort that its note names. Unless the quantity names an element, that atom can be of another element from one member to the next, as the one that binds comes first. Outside metals each face has its own zero, its vacuum level, so a change of binding energy between faces includes that of their potentials, and spectra wouldn't show it as it stands. Members can differ in their site and coverage, and their own records have the known errors."], "members": [{"member": "HfCl4", "note": "4f7/2 of Hf in Cl3Hf, bonded to 3 Cl, and to 3 F of the surface; counted from free HfCl4's Hf bonded to 4 Cl; its sort is unchecked against measurements", "r²SCAN": -0.86, "HSE06": -0.82, "PBEsol": -0.91}, {"member": "HfCp(NMe2)3", "note": "4f7/2 of Hf in C9H17HfN2, bonded to 2 N and 5 C, and to F of the surface; counted from free HfCp(NMe2)3's Hf bonded to 3 N and 5 C; its sort is unchecked against measurements", "r²SCAN": 1.05, "HSE06": 1.06, "PBEsol": 1.01}], "agreement": {"margin": 0.1, "all methods": {"on_each_member's_sign": {"agree": 2, "disagree": 0}, "on_each_pair's_order": {"agree": 1, "disagree": 0}}, "HSE06 against r²SCAN": {"on_each_member's_sign": {"agree": 2, "disagree": 0}, "on_each_pair's_order": {"agree": 1, "disagree": 0}, "mean_difference": 0.025, "mean_absolute_difference_as_percent_of_the_mean_size": 2.6, "mean_absolute_difference_in_changes_between_members_as_percent_of_their_mean_size": 1.6}, "PBEsol against r²SCAN": {"on_each_member's_sign": {"agree": 2, "disagree": 0}, "on_each_pair's_order": {"agree": 1, "disagree": 0}, "mean_difference": -0.045, "mean_absolute_difference_as_percent_of_the_mean_size": 4.7, "mean_absolute_difference_in_changes_between_members_as_percent_of_their_mean_size": 0.5}}}, {"quantity": "shift from the substrate's own line, of a surface atom that the species has changed, in eV", "methods_and_checks": ["Plane-wave PAW DFT in VASP 6.6.1, as the difference of total energies with and without a core hole, corrected on a surface for the hole's periodic images. Each functional takes the same structure, which r²SCAN+rVV10 in our DFT code relaxed, mostly from a learned potential's proposal. Each element's binding energies are tied to one measured line, so the functionals' agreement on their size shows little, and it's their changes between members that test them. The runs have a frozen core, and on our test molecules r²SCAN's 2p shifts of Al, Si, P and S were on average 6 to 7% larger than all-electron PySCF's, by up to 0.6 eV, and some metals' were off by as large a share or more. A small shift whose initial- and final-state parts nearly cancel can be off by a larger one. A member with unlike atoms of an element gives the sort that its note names. Unless the quantity names an element, that atom can be of another element from one member to the next, as the one that binds comes first. Outside metals each face has its own zero, its vacuum level, so a change of binding energy between faces includes that of their potentials, and spectra wouldn't show it as it stands. Members can differ in their site and coverage, and their own records have the known errors."], "members": [{"member": "HfCl4", "note": "2p3/2 of surface Si bonded to 3 Si, and to Cl of the species; its sort is unchecked against measurements", "r²SCAN": 0.81, "HSE06": 0.81, "PBEsol": 0.72}, {"member": "HfCp(NMe2)3", "note": "2p3/2 of surface Si bonded to 3 Si, and to N of the species; its own record has a doubt; its sort is unchecked against measurements. Its energy was slow to settle, probably as electrons drifted into a level that the hole pulls down, so every functional's value may include some or all of that transfer.", "r²SCAN": 0.48, "HSE06": 0.49, "PBEsol": 0.41}], "agreement": {"margin": 0.1, "all methods": {"on_each_member's_sign": {"agree": 2, "disagree": 0}, "on_each_pair's_order": {"agree": 1, "disagree": 0}}, "HSE06 against r²SCAN": {"on_each_member's_sign": {"agree": 2, "disagree": 0}, "on_each_pair's_order": {"agree": 1, "disagree": 0}, "mean_difference": 0.005, "mean_absolute_difference_as_percent_of_the_mean_size": 0.8, "mean_absolute_difference_in_changes_between_members_as_percent_of_their_mean_size": 3.0}, "PBEsol against r²SCAN": {"on_each_member's_sign": {"agree": 2, "disagree": 0}, "on_each_pair's_order": {"agree": 1, "disagree": 0}, "mean_difference": -0.08, "mean_absolute_difference_as_percent_of_the_mean_size": 12.4, "mean_absolute_difference_in_changes_between_members_as_percent_of_their_mean_size": 6.1}}}]}